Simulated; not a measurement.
{"subject": "A step of wet etching: the Si–Si bond of Si(OH)₃–SiH₃, attacked in water by F⁻, with 2 further water molecules", "context": "The cluster is a free molecule that stands for one site of silicon, with no lattice to hold it. The etchant is met in ammonium fluoride and buffered HF. Clusters and etchants are crossed systematically, so this needn't be a workable etch, and one step's rate isn't a film's etch rate.", "cluster_smiles": "O[Si:1](O)(O)[SiH3:2]", "etchant_smiles": "[F-:3]", "numbered_atoms": "1 is the centre, 2 leaves it, and 3 or an atom like it attacks. Protons on N, O, S and halogens are free to move, so the names are of the starting forms.", "total_charge": -1, "method": {"search": "A learned potential (OrbMol-v2), with a correction for the solvent that we fitted to DFT, searched at random for the complexes, intermediates and saddles, with protons passing directly or by way of the other molecules. It kept only paths on which the named etchant breaks the named bond, though a water may bind the centre too, and which leave the cluster's other bonds whole. So an attack by another of the molecules, on another bond or on a capping group may be faster. Most of that search ran on a quicker network that we taught to copy the potential, which then refined the lowest. All structures are closed shells, so no path by way of radicals, or of the solid's own electrons and holes, was searched.", "structures_and_vibrations": "B3LYP-D4 in PySCF, in a C-PCM continuum of water with SMD's radii (but at least 2 Å for metals), then converged the lowest candidates, followed each saddle downhill to both its ends by relaxations in short steps, and gave the vibrations, by differences of its forces. Its basis is def2-SVP on H to F, and def2-TZVP on heavier atoms without the main groups' f functions, with diffuse functions on N, chalcogens and halogens. Every structure, vibration and energy here is from DFT or beyond. ", "energies": "Final energies are single points by PySCF, in the def2-TZVPD basis with density fitting, in SMD's continuum of water at 25 °C, with SMD18's radii for Br and I and at least 2 Å for each metal. Elements past Kr have def2's scalar-relativistic core potentials, and there is no other relativity, no spin–orbit coupling and no counterpoise correction. The second continuum is C-PCM, with 1.2 times the van der Waals radii (1.32 Å for H, and at least 2.4 Å for metals) and no surface tensions. The values in a vacuum are on the same structures. There most ions with two or more negative charges don't bind their last electrons, which only the basis holds in. CCSD(T) is a composite estimate of its basis limit in a vacuum, with ωB97M-V's solvation energy added: Hartree–Fock in quadruple zeta, MP2's correlation extrapolated from triple and quadruple zeta (both by PySCF), and Psi4's DLPNO-CCSD(T) less its local MP2 in triple zeta, with its normal cut-offs, but for a tight one on pairs and looser ones on triples. The bases are jun-cc-pV(n+d)Z for H, B to F and Al to Cl, cc-pwCVnZ for the d block, and aug-cc-pwCVnZ less its highest diffuse shell for the heavier p block, with core potentials from Cu on. The d block's outer cores and the heavier p block's d shells are correlated, and other cores are frozen. On 14 small reactions of ours, the local approximation was 0.014 eV (0.6% of their mean size) from canonical CCSD(T) on average, and at most 0.04 eV (3%), and bound every complex a little too weakly.", "charges_and_bond_orders": "Charges, Wiberg's bond orders (both in intrinsic atomic orbitals) and frontier levels are ωB97M-V's in SMD. Atoms are numbered by their lines in that point's own structure, and angles are in degrees.", "free_energies": "A free energy adds to each method's energy the zero-point and thermal terms of a rigid rotor and harmonic oscillator, with Grimme's free-rotor entropy for soft modes, at 1 mol/L. Each state is the lowest arrangement that was found for it, with no symmetry number or entropy of conformers, so values are for one bond. Changes of conformer and of hydrogen bonds, the moves of protons away from an intermediate's centre or within the reactants' and products' complexes, and a metal's uptake of water are all taken to be fast.", "barriers_and_rates": "The barrier is the largest rise in free energy along the path, from the separate reactants, their complex, or any intermediate that is reached before that rise's top. B3LYP-D4, with estimated thermal terms, judges which minima off the path are so reached. But where such a minimum seemed deep enough to raise the barrier, and its way in lay within about 30 kJ/mol of that top, ωB97M-V at 25 °C settles it for all methods. Every method's barrier is along the path that is lowest by ωB97M-V, which needn't be its own lowest. Rates are Eyring's, with no tunnelling or recrossing. The continuum is that of pure water at 25 °C at every temperature, which is a rough stand-in for a hot or concentrated bath, and its own entropy is counted in the energy. Bringing molecules together costs a gas's entropy here, so a barrier from the separate reactants probably grows too fast with temperature, by roughly 15 kJ/mol in 100 K, and these rates give no reliable activation energy."}, "known_errors": "These calculations missed their check against measurements, in every method. On 31 measured rates of molecules in water, ωB97M-V's barriers are 13 kJ/mol (17%) off on average, which is over a hundredfold in rate. It orders 49 of 53 clearly different pairs of molecules' rates rightly, but its differences are about as far off as the measured ones are large. Against 19 etch rates of Si, Ge and their compounds, each taken as one site's barrier, it's 27 kJ/mol (30%) off, and orders only 16 of 21 clear pairs rightly, so it doesn't predict selectivities. Its 22 activation energies are 30 kJ/mol (51%) too low on average. No molecule tested an oxidation, fluoride's attack on Si, or any bond of Si or Ge but Si–O, and nothing tested HfO₂, ZrO₂, a low-k film or any III–V compound but AlN. For Si–Si and Si–H bonds, ωB97M-V's barriers are 4 kJ/mol (5%) off on average against five etch rates of silicon, in baths with no oxidant. In our own tests, three new searches in place of the one, with an earlier and less thorough way of following them up, moved 102 barriers by 4 kJ/mol (6%) on average, 13 of them by over 10, and by at most 26. Converging and vibrating the structures again in a triple-zeta basis on every atom moved 21 smaller cases' barriers by 1.2 kJ/mol (1.4%) on average, and by at most 4. The forces leave out the grid's response. Adding it, on a finer grid, moved 34 structures' free energies by 0.3 kJ/mol on average (0.4% of a typical barrier), and by at most 3.", "separate_reactants": {"about": "The zero of every level is the cluster alone at 1 mol/L, and the etchant together with its waters at 1 mol/L, each in the continuum.", "cluster": {"centre": "Si2", "centre's_charge": 1.56, "centre's_neighbours": [{"atoms": "Si2–Si5", "group": "SiH₃, which leaves", "length_ang": 2.341, "bond_order": 0.9, "charge": 0.3}, {"atoms": "Si2–O1", "group": "OH", "length_ang": 1.649, "bond_order": 0.74, "charge": -0.91, "hydrogen_bonds_accepted": 0, "angle_from_the_leaving_atom": 114}, {"atoms": "Si2–O3", "group": "OH", "length_ang": 1.648, "bond_order": 0.76, "charge": -0.91, "hydrogen_bonds_accepted": 0, "angle_from_the_leaving_atom": 105}, {"atoms": "Si2–O4", "group": "OH", "length_ang": 1.649, "bond_order": 0.74, "charge": -0.91, "hydrogen_bonds_accepted": 0, "angle_from_the_leaving_atom": 114}], "highest_filled_eV": -10.131, "lowest_empty_eV": 0.69}, "etchant_with_its_waters": {"molecules": "F⁻ + 2 H₂O", "highest_filled_eV": -10.877, "imaginary_modes_counted_as_real_per_cm": ["32i"]}}, "mechanism": "associative: the centre takes a new group, and the bond breaks afterwards", "lowest_path_found": [{"point": "the reactants' complex", "molecules": "Si₂H₆O₃ + F⁻ + 2 H₂O", "free_energy_at_25_C_kJ_per_mol": {"ωB97M-V": 0.0, "PBE0-D3(BJ)": -3.3, "r²SCAN-D4": -8.0, "LC-ωPBE-D3(BJ)": 4.4, "CCSD(T)": 1.2, "ωB97M-V in C-PCM": -5.9}, "energy_without_thermal_terms_by_ωB97M-V_kJ_per_mol": -65.9, "centre": "Si2", "centre's_charge": 1.5, "centre's_neighbours": [{"atoms": "Si2–Si5", "group": "SiH₃, which leaves", "length_ang": 2.338, "bond_order": 0.93, "charge": 0.33}, {"atoms": "Si2–O1", "group": "OH", "length_ang": 1.646, "bond_order": 0.78, "charge": -0.95, "hydrogen_bonds_accepted": 0, "angle_from_the_leaving_atom": 110}, {"atoms": "Si2–O3", "group": "OH", "length_ang": 1.651, "bond_order": 0.75, "charge": -0.95, "hydrogen_bonds_accepted": 0, "angle_from_the_leaving_atom": 108}, {"atoms": "Si2–O4", "group": "OH", "length_ang": 1.651, "bond_order": 0.75, "charge": -0.95, "hydrogen_bonds_accepted": 0, "angle_from_the_leaving_atom": 108}]}, {"point": "saddle 1", "what": "Between the two ends of its descents, Si2–F6 forms.", "unstable_mode_per_cm": "120i", "that_mode_mostly_changes": ["Si2–F6"], "free_energy_at_25_C_kJ_per_mol": {"ωB97M-V": 24.4, "PBE0-D3(BJ)": 31.4, "r²SCAN-D4": 22.9, "LC-ωPBE-D3(BJ)": 34.4, "CCSD(T)": 30.2, "ωB97M-V in C-PCM": 22.6}, "energy_without_thermal_terms_by_ωB97M-V_kJ_per_mol": -39.9, "centre": "Si2", "centre's_charge": 1.54, "centre's_neighbours": [{"atoms": "Si2–Si5", "group": "SiH₃, which leaves", "length_ang": 2.328, "bond_order": 0.89, "charge": 0.3}, {"atoms": "Si2–O1", "group": "OH", "length_ang": 1.67, "bond_order": 0.71, "charge": -0.93, "hydrogen_bonds_accepted": 0, "angle_from_the_leaving_atom": 118}, {"atoms": "Si2–O3", "group": "OH", "length_ang": 1.654, "bond_order": 0.74, "charge": -0.94, "hydrogen_bonds_accepted": 0, "angle_from_the_leaving_atom": 117}, {"atoms": "Si2–O4", "group": "OH", "length_ang": 1.688, "bond_order": 0.68, "charge": -0.94, "hydrogen_bonds_accepted": 0, "angle_from_the_leaving_atom": 102}, {"atoms": "Si2–F6", "group": "F", "length_ang": 2.29, "bond_order": 0.17, "charge": -0.71, "hydrogen_bonds_accepted": 1, "angle_from_the_leaving_atom": 74}]}, {"point": "intermediate 1", "what": "an adduct", "molecules": "Si₂H₆O₃F⁻ + 2 H₂O", "free_energy_at_25_C_kJ_per_mol": {"ωB97M-V": 9.9, "PBE0-D3(BJ)": 16.8, "r²SCAN-D4": 9.8, "LC-ωPBE-D3(BJ)": 19.9, "CCSD(T)": 11.6, "ωB97M-V in C-PCM": 6.3}, "energy_without_thermal_terms_by_ωB97M-V_kJ_per_mol": -58.4, "centre": "Si2", "centre's_charge": 1.57, "centre's_neighbours": [{"atoms": "Si2–Si5", "group": "SiH₃, which leaves", "length_ang": 2.354, "bond_order": 0.86, "charge": 0.25}, {"atoms": "Si2–O1", "group": "OH", "length_ang": 1.69, "bond_order": 0.7, "charge": -0.93, "hydrogen_bonds_accepted": 0, "angle_from_the_leaving_atom": 123}, {"atoms": "Si2–O3", "group": "OH", "length_ang": 1.701, "bond_order": 0.66, "charge": -0.9, "hydrogen_bonds_accepted": 1, "angle_from_the_leaving_atom": 120}, {"atoms": "Si2–O4", "group": "OH", "length_ang": 1.756, "bond_order": 0.56, "charge": -0.91, "hydrogen_bonds_accepted": 1, "angle_from_the_leaving_atom": 93}, {"atoms": "Si2–F6", "group": "F", "length_ang": 1.797, "bond_order": 0.42, "charge": -0.68, "hydrogen_bonds_accepted": 0, "angle_from_the_leaving_atom": 85}]}, {"point": "saddle 2", "what": "Between the two ends of its descents, Si2–Si5 breaks.", "unstable_mode_per_cm": "138i", "that_mode_mostly_changes": ["Si2–Si5"], "free_energy_at_25_C_kJ_per_mol": {"ωB97M-V": 35.0, "PBE0-D3(BJ)": 40.4, "r²SCAN-D4": 34.7, "LC-ωPBE-D3(BJ)": 59.2, "CCSD(T)": 40.7, "ωB97M-V in C-PCM": 29.7}, "energy_without_thermal_terms_by_ωB97M-V_kJ_per_mol": -27.5, "centre": "Si2", "centre's_charge": 1.86, "centre's_neighbours": [{"atoms": "Si2–Si5", "group": "SiH₃, which leaves", "length_ang": 3.02, "bond_order": 0.34, "charge": -0.2}, {"atoms": "Si2–O1", "group": "OH", "length_ang": 1.64, "bond_order": 0.75, "charge": -0.94, "hydrogen_bonds_accepted": 0, "angle_from_the_leaving_atom": 86}, {"atoms": "Si2–O3", "group": "OH", "length_ang": 1.655, "bond_order": 0.74, "charge": -0.91, "hydrogen_bonds_accepted": 0, "angle_from_the_leaving_atom": 84}, {"atoms": "Si2–O4", "group": "OH", "length_ang": 1.669, "bond_order": 0.7, "charge": -0.89, "hydrogen_bonds_accepted": 1, "angle_from_the_leaving_atom": 84}, {"atoms": "Si2–F6", "group": "F", "length_ang": 1.656, "bond_order": 0.54, "charge": -0.63, "hydrogen_bonds_accepted": 0, "angle_from_the_leaving_atom": 176}]}, {"point": "intermediate 2", "what": "an intermediate with the bond broken and a new group on the centre", "molecules": "SiH₃O₃F + SiH₃⁻ + 2 H₂O", "free_energy_at_25_C_kJ_per_mol": {"ωB97M-V": 4.7, "PBE0-D3(BJ)": 9.6, "r²SCAN-D4": 1.8, "LC-ωPBE-D3(BJ)": 32.6, "CCSD(T)": 7.5, "ωB97M-V in C-PCM": -1.3}, "energy_without_thermal_terms_by_ωB97M-V_kJ_per_mol": -51.3, "centre": "Si2", "centre's_charge": 1.99, "centre's_neighbours": [{"atoms": "Si2–Si5", "group": "SiH₃, which leaves", "length_ang": 4.086, "bond_order": 0, "charge": -0.26}, {"atoms": "Si2–O1", "group": "OH", "length_ang": 1.623, "bond_order": 0.78, "charge": -0.95, "hydrogen_bonds_accepted": 0, "angle_from_the_leaving_atom": 50}, {"atoms": "Si2–O3", "group": "OH", "length_ang": 1.624, "bond_order": 0.78, "charge": -0.95, "hydrogen_bonds_accepted": 0, "angle_from_the_leaving_atom": 85}, {"atoms": "Si2–O4", "group": "OH", "length_ang": 1.628, "bond_order": 0.77, "charge": -0.94, "hydrogen_bonds_accepted": 0, "angle_from_the_leaving_atom": 90}, {"atoms": "Si2–F6", "group": "F", "length_ang": 1.613, "bond_order": 0.61, "charge": -0.6, "hydrogen_bonds_accepted": 0, "angle_from_the_leaving_atom": 154}], "imaginary_modes_counted_as_real_per_cm": ["9i"]}, {"point": "saddle 3", "what": "Between the two ends of its descents, H9 moves from O1 to Si5.", "unstable_mode_per_cm": "795i", "that_mode_mostly_changes": ["Si5–H9", "O1–H9"], "free_energy_at_25_C_kJ_per_mol": {"ωB97M-V": 7.3, "PBE0-D3(BJ)": 9.7, "r²SCAN-D4": -3.9, "LC-ωPBE-D3(BJ)": 30.4, "CCSD(T)": 12.4, "ωB97M-V in C-PCM": 0.9}, "energy_without_thermal_terms_by_ωB97M-V_kJ_per_mol": -39.8, "centre": "Si2", "centre's_charge": 1.97, "centre's_neighbours": [{"atoms": "Si2–Si5", "group": "SiH₃, which leaves", "length_ang": 4.041, "bond_order": 0, "charge": -0.1}, {"atoms": "Si2–O1", "group": "OH", "length_ang": 1.606, "bond_order": 0.83, "charge": -0.98, "hydrogen_bonds_accepted": 1, "angle_from_the_leaving_atom": 44}, {"atoms": "Si2–O3", "group": "OH", "length_ang": 1.627, "bond_order": 0.77, "charge": -0.95, "hydrogen_bonds_accepted": 0, "angle_from_the_leaving_atom": 80}, {"atoms": "Si2–O4", "group": "OH", "length_ang": 1.638, "bond_order": 0.75, "charge": -0.92, "hydrogen_bonds_accepted": 0, "angle_from_the_leaving_atom": 149}, {"atoms": "Si2–F6", "group": "F", "length_ang": 1.621, "bond_order": 0.6, "charge": -0.6, "hydrogen_bonds_accepted": 0, "angle_from_the_leaving_atom": 97}], "other_changing_bonds": [{"atoms": "O1–H9", "length_ang": 1.155, "bond_order": 0.47}, {"atoms": "Si5–H9", "length_ang": 1.936, "bond_order": 0.44}]}, {"point": "the products' complex", "molecules": "SiH₂O₃F⁻ + SiH₄ + 2 H₂O", "free_energy_at_25_C_kJ_per_mol": {"ωB97M-V": -94.0, "PBE0-D3(BJ)": -74.9, "r²SCAN-D4": -93.2, "LC-ωPBE-D3(BJ)": -74.2, "CCSD(T)": -93.0, "ωB97M-V in C-PCM": -91.6}, "energy_without_thermal_terms_by_ωB97M-V_kJ_per_mol": -148.0, "centre": "Si2", "centre's_charge": 1.91, "centre's_neighbours": [{"atoms": "Si2–Si5", "group": "SiH₄, which leaves", "length_ang": 4.093, "bond_order": 0, "charge": 0.57}, {"atoms": "Si2–O1", "group": "O", "length_ang": 1.57, "bond_order": 1.04, "charge": -1.15, "hydrogen_bonds_accepted": 1}, {"atoms": "Si2–O3", "group": "OH", "length_ang": 1.645, "bond_order": 0.72, "charge": -0.95, "hydrogen_bonds_accepted": 0}, {"atoms": "Si2–O4", "group": "OH", "length_ang": 1.658, "bond_order": 0.7, "charge": -0.93, "hydrogen_bonds_accepted": 0}, {"atoms": "Si2–F6", "group": "F", "length_ang": 1.639, "bond_order": 0.57, "charge": -0.62, "hydrogen_bonds_accepted": 0}]}], "barrier": {"at_25_C_kJ_per_mol": {"ωB97M-V": 35.0, "PBE0-D3(BJ)": 43.7, "r²SCAN-D4": 42.6, "LC-ωPBE-D3(BJ)": 59.2, "CCSD(T)": 40.7, "ωB97M-V in C-PCM": 35.6}, "range_over_the_methods_kJ_per_mol": 24.2, "that_range_as_percent_of_ωB97M-V's_barrier": 69, "by_ωB97M-V_it_runs": "from the reactants' complex to saddle 2", "its_parts_by_ωB97M-V_kJ_per_mol": {"energy_in_a_vacuum": 31.0, "the_continuum": 7.5, "zero_point_energy": -3.6, "thermal_enthalpy": 0.6, "minus_T_times_entropy": -0.4}, "the_same_rise_by_the_structures'_B3LYP-D4_kJ_per_mol": 68.8}, "rates": [{"celsius": 25, "barrier_by_ωB97M-V_kJ_per_mol": 35.0, "log10_of_the_rate_per_second_with_1_mol_per_L_of_etchant": {"ωB97M-V": 6.7, "PBE0-D3(BJ)": 5.1, "r²SCAN-D4": 5.3, "LC-ωPBE-D3(BJ)": 2.4, "CCSD(T)": 5.7, "ωB97M-V in C-PCM": 6.6}, "log10_of_the_dilute_rate_constant_from_the_separate_reactants_by_ωB97M-V_L_per_mol_s": 6.7}, {"celsius": 80, "barrier_by_ωB97M-V_kJ_per_mol": 45.0, "log10_of_the_rate_per_second_with_1_mol_per_L_of_etchant": {"ωB97M-V": 6.2, "PBE0-D3(BJ)": 5.4, "r²SCAN-D4": 6.3, "LC-ωPBE-D3(BJ)": 2.6, "CCSD(T)": 5.4, "ωB97M-V in C-PCM": 7.0}}], "net_reaction": {"about": "That bond's reaction with the neutral reagent, between separate molecules in the continuum with no explicit water, each at 1 mol/L but for water, which is pure. Against eight measured equilibria, ωB97M-V's net reactions are 28 kJ/mol (109%) too favourable for the four in which HF replaces a borate's OH, and 6 (47%) off on average for the rest. Against the NBS tables (Wagman et al., J. Phys. Chem. Ref. Data 11, Suppl. 2, 1982), ωB97M-V in SMD hydrates a lone HF 14 kJ/mol (43%) too weakly, and a water 4 kJ/mol (16%) too strongly, which by itself makes the side with HF too high.", "smiles": "F + O[Si](O)(O)[SiH3] >> O[Si](O)(O)F + [SiH4]", "free_energy_at_25_C_kJ_per_mol": {"ωB97M-V": -163.8, "PBE0-D3(BJ)": -142.8, "r²SCAN-D4": -160.7, "LC-ωPBE-D3(BJ)": -148.9, "CCSD(T)": -160.9, "ωB97M-V in C-PCM": -165.5}, "energy_without_thermal_terms_by_ωB97M-V_kJ_per_mol": -155.5}, "starts_in_the_search": 8506, "doubts": ["Some of these results are doubtful; see the notes after them."], "series": ["Si–SiH₃, with OH or SiH₃ on the centre, in which what changes is the number of SiH₃ groups on the centre", "Si–SiH₃, with H or OH on the centre, in which what changes is the number of OH groups on the centre", "Si–SiH₃, with OH or F on the centre, in which what changes is the number of F groups on the centre", "M(OH)₃–M′H₃, in which what changes is the elements M and M′", "Si(OH)₃ bound to a larger piece of Si or SiGe, in which what changes is the group that leaves", "Si(OH)₃ bound to a substituted Si, in which what changes is the group that leaves", "Si(OH)₃ bound to a dopant, in which what changes is the group that leaves", "Si(OH)₃–SiH₃ with each etchant"], "structures_ang": {"the separate cluster": ["O -1.732 -1.015 0.006", "Si -0.203 -0.495 -0.323", "O 0.936 -1.598 0.124", "O -0.298 -0.325 -1.960", "Si 0.374 1.481 0.791", "H -1.951 -1.254 0.920", "H 0.886 -2.505 -0.220", "H 0.492 -0.037 -2.441", "H 0.319 1.281 2.263", "H -0.574 2.564 0.421", "H 1.750 1.904 0.418"], "the reactants' complex": ["O -1.282 0.225 0.738", "Si -0.262 0.882 -0.375", "O 1.192 1.236 0.322", "O -0.064 -0.154 -1.645", "Si -1.166 2.873 -1.200", "F -0.297 -1.957 1.659", "O 1.960 -0.739 2.027", "O 0.178 -2.719 -0.769", "H -0.975 -0.637 1.157", "H 1.564 0.555 0.945", "H 0.022 -1.120 -1.422", "H -2.488 2.629 -1.838", "H -0.267 3.478 -2.219", "H -1.355 3.862 -0.105", "H 2.671 -1.291 1.669", "H 1.128 -1.288 1.934", "H -0.531 -3.307 -1.070", "H -0.028 -2.526 0.191"], "saddle 1": ["O 0.267 -2.577 0.218", "Si 1.032 -1.096 0.115", "O 0.865 -0.146 1.458", "O 2.637 -1.589 0.288", "Si 1.094 -0.028 -1.953", "F -1.138 -0.538 -0.361", "O -2.187 1.769 -0.316", "O -1.194 1.559 2.227", "H -0.687 -2.445 0.088", "H 0.035 0.355 1.627", "H 2.854 -2.067 1.103", "H 0.570 1.361 -1.863", "H 2.474 0.085 -2.515", "H 0.291 -0.755 -2.974", "H -1.766 0.858 -0.413", "H -1.639 2.361 -0.853", "H -1.629 1.751 1.359", "H -1.883 1.140 2.764"], "intermediate 1": ["O 0.411 -2.447 -1.297", "Si 0.435 -0.826 -0.822", "O 1.764 -0.341 0.121", "O -0.539 -1.167 0.599", "Si -1.098 0.768 -1.629", "F 1.383 -0.430 -2.296", "O -1.435 0.762 2.259", "O 1.172 1.784 1.859", "H 0.913 -2.603 -2.110", "H 2.528 -0.091 -0.421", "H -0.184 -1.871 1.164", "H -2.335 0.965 -0.819", "H -0.457 2.112 -1.745", "H -1.557 0.419 -3.007", "H -1.146 0.020 1.660", "H -1.546 0.352 3.129", "H 1.441 1.054 1.258", "H 0.251 1.541 2.099"], "saddle 2": ["O 1.251 1.239 0.235", "Si -0.337 1.474 0.568", "O -0.748 1.907 2.111", "O -1.463 0.838 -0.487", "Si -0.291 -1.324 1.703", "F -0.465 3.015 -0.022", "O -0.250 -0.148 -2.867", "O 1.861 -0.955 -1.261", "H 1.517 0.398 -0.216", "H -0.754 1.164 2.732", "H -1.732 -0.057 -0.223", "H 0.691 -2.268 1.026", "H -1.470 -2.275 1.830", "H 0.240 -1.422 3.124", "H -0.733 0.307 -2.144", "H 0.020 0.561 -3.472", "H 1.142 -0.758 -1.908", "H 1.523 -1.697 -0.732"], "intermediate 2": ["O -1.288 1.105 -1.952", "Si -2.008 0.500 -0.630", "O -1.858 -1.115 -0.533", "O -1.616 1.240 0.765", "Si 1.922 0.466 -1.746", "F -3.571 0.842 -0.842", "O 0.773 0.403 1.763", "O -0.569 -2.017 1.637", "H -0.279 0.945 -1.984", "H -1.422 -1.509 0.272", "H -0.745 1.020 1.181", "H 2.466 0.517 -0.309", "H 2.450 -0.931 -2.061", "H 3.074 1.250 -2.368", "H 1.433 0.486 1.042", "H 1.189 0.792 2.548", "H 0.020 -1.242 1.785", "H 0.027 -2.754 1.430"], "saddle 3": ["O 0.729 -1.049 -0.637", "Si 1.463 0.259 -1.214", "O 0.764 1.669 -0.800", "O 3.039 0.171 -0.776", "Si -2.357 -0.954 -0.693", "F 1.431 0.278 -2.835", "O 0.628 -0.895 2.149", "O -0.592 1.516 1.528", "H -0.424 -1.066 -0.704", "H 0.267 1.685 0.065", "H 3.616 0.929 -0.955", "H -3.223 -2.107 -0.227", "H -2.883 0.134 0.234", "H -3.100 -0.572 -1.959", "H 1.524 -0.834 2.515", "H 0.755 -1.076 1.189", "H -1.468 1.214 1.232", "H -0.170 0.698 1.888"], "the products' complex": ["O -1.076 1.228 1.086", "Si 0.026 1.977 0.255", "O 0.627 1.169 -1.046", "O 1.337 2.542 1.098", "Si 1.719 -1.714 0.767", "F -0.530 3.398 -0.341", "O -2.504 -0.692 0.113", "O -0.981 -0.749 -2.121", "H 2.006 -0.474 1.529", "H 0.047 0.486 -1.470", "H 1.832 1.881 1.606", "H 0.256 -1.904 0.645", "H 2.333 -1.630 -0.580", "H 2.302 -2.870 1.494", "H -2.326 -1.474 0.655", "H -1.944 0.055 0.524", "H -1.612 -0.808 -1.353", "H -1.512 -0.421 -2.861"]}, "notes_on_the_results": {"doubts": ["The structures' own method gives a barrier 34 kJ/mol higher, so ωB97M-V's own saddle may lie elsewhere."]}, "run_times": ["search by a learned potential (OrbMol-v2) plus a model of solvation, 2 runs (11 to 18 atoms): 36 to 1,005 s each on 16 vCPUs (AMD EPYC, Intel Xeon).", "convergence of saddles, with the descents to their ends, by B3LYP-D4 in C-PCM water, in PySCF, 4 runs (18 atoms): 268 to 884 s each on 8 vCPUs (AMD EPYC, Intel Xeon).", "relaxation of the lowest candidates by B3LYP-D4 in C-PCM water, in PySCF, 4 runs (18 atoms): 144 to 246 s each on 8 vCPUs (AMD EPYC, Intel Xeon).", "vibrations by B3LYP-D4 in C-PCM water, in PySCF, 7 runs (18 atoms): 174 to 327 s each on 16 vCPUs (AMD EPYC).", "def2-TZVPD single points in PySCF, in four functionals in SMD water, and in ωB97M-V also in C-PCM and a vacuum, 13 runs (2 to 18 atoms): 11 to 341 s each on 4 vCPUs (AMD EPYC, Intel Xeon).", "relaxation of the lowest candidates by B3LYP-D4 in C-PCM water, in PySCF, 5 runs (2 to 11 atoms): 12 to 99 s each on 4 vCPUs (AMD EPYC, Intel Xeon).", "vibrations by B3LYP-D4 in C-PCM water, in PySCF, 5 runs (2 to 11 atoms): 7 to 167 s each on 4 vCPUs (AMD EPYC).", "search by a learned potential (OrbMol-v2) plus a model of solvation, 4 runs (2 to 8 atoms): 11 to 398 s each on 4 vCPUs (AMD EPYC)."]}